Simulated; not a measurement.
{"formula": "PrFeO3", "space_group": "Pnma", "property": "band gap", "method": {"name": "HSE06, without phonons or spin–orbit coupling", "program": "our DFT code", "known_error": "In our tests on 44 magnetic insulators of 3d metals, HSE06 missed the measured gap, mostly an edge of absorption, by 0.7 eV on average, and was usually too wide."}, "notes": ["Real 4f levels can lie within the gap, and absorb light below it.", "Excitations within a partly filled d shell can absorb light far below this gap.", "Coordinates of k are in the reciprocal axes of the conventional cell.", "The remaining notes are on the crystal's structure and ground state.", "Pr is calculated as trivalent, with its 4f electrons held in the core, so their moment and levels are left out. Its PAW file is pslibrary's, regenerated with an added f projector that was set by agreement with VASP.", "Pr's filled 4f level can really lie above the anions' bands, and narrow the gap greatly. Pr₂O₃'s measured optical gap is 3.9 eV (quoted by Boust et al., arXiv:2110.00400), while in our test HSE06 gave 5.3 with Pr's 4f shell frozen.", "r²SCAN+U can choose the wrong magnetic order, or give one to a crystal that really has none."], "values": {"band_gap_eV": 3.65, "gap_type": "direct", "valence_top_at": "zone-boundary point k = (0, 0.5, 0.5)", "conduction_bottom_at": "zone-boundary point k = (0, 0.5, 0.5)", "least_direct_gap_eV": 3.65, "sizes_of_the_largest_moments_within_atomic_spheres_μB": {"Fe": 3.98}}, "measured": ["Measured: band gap 1.99 eV (powder, diffuse reflectance).", "Measured: ordered moment 4.14 μB (for Fe, 8 K, neutron powder diffraction).", "Measured: smallest direct gap 2.08 eV (powder, diffuse reflectance)."], "structure": {"cell": {"a": 5.612, "b": 7.827, "c": 5.503}, "sites": [["Pr", "4c", 0.0463, 0.25, 0.489], ["Fe", "4a", 0, 0, 0], ["O", "4c", 0.4794, 0.25, 0.5824], ["O", "8d", 0.2106, 0.5442, 0.711]], "relaxed_in": "r²SCAN+U (U = 2.5 eV on Fe)", "starting_structure": "a measured one from the Crystallography Open Database"}, "ground_state": {"method": "r²SCAN+U", "program": "our DFT code", "energy_above_hull_meV_per_atom": 0, "band_gap_eV": 2.7, "magnetic_order_without_4f_moments": "antiferromagnetic"}, "run_times": {"this_property": ["Our DFT code, HSE06 single point with band energies (20 atoms, 36 k-points, bands at 7 k-points, spin-polarised): 7.7 min on 16 vCPUs (AMD EPYC)."]}}